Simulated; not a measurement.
{"formula": "Sn3AsSCl", "space_group": "P2_1/m", "property": "plasma frequency and Fermi velocity", "method": {"name": "r²SCAN+rVV10", "program": "The DFT code and BoltzTraP2 26.3.1", "known_error": "In our tests on 28 metals, its plasma frequencies missed the measured ones by 13% in the median and were mostly too high, most of all in the magnets Fe and FeSn, at 1.7 and 2.6 times the measured."}, "caution": "Some of these results are doubtful; see the notes after them.", "values": {"plasma_frequency_eV": null, "rms_fermi_velocity_1e5_m_per_s": null, "resistivity_times_mean_free_path_1e-16_ohm_m2": null}, "structure": {"cell": {"a": 8.516, "b": 4.156, "c": 8.958, "beta": 97.77}, "sites": [["Sn", "2e", 0.0175, 0.25, 0.3664], ["Sn", "2e", 0.2177, 0.25, 0.0107], ["Sn", "2e", 0.5645, 0.25, 0.6964], ["As", "2e", 0.9374, 0.25, 0.8273], ["S", "2e", 0.333, 0.25, 0.4563], ["Cl", "2e", 0.6865, 0.25, 0.1893]], "relaxed_in": "r²SCAN+rVV10", "starting_structure": "a calculated one from the Alexandria database"}, "ground_state": {"method": "r²SCAN+rVV10", "program": "dft", "energy_above_hull_meV_per_atom": 58, "magnetic_order": "none"}, "notes_on_the_results": {"notes": ["The sums over the Fermi surface are at 300 K, without spin–orbit coupling. The plasma frequency is Drude's, unscreened. All electrons are taken to have one mean free path λ, which isn't calculated. Correlations that make electrons heavier are left out. The figures below failed a check, so they are only a guide, and aren't given as values.", "The plasma frequency is 0.26 eV along b, 0.24 at 2° from the normal to the ab plane and 0.13 at 2° from a, with a root mean square of 0.22. The root-mean-square velocity is 3.37 × 10⁵ m/s. On their own k-mesh, these sums have 0.004 states per eV and atom at the Fermi level.", "The resistivity times λ is 8600 × 10⁻¹⁶ Ω m² at 4° from a and 3100 across that direction, with a harmonic mean of 4000. A product of over 999 isn't given as a value, since it is only rough, and the k-mesh's noise can make it far too low.", "With under 0.02 states per eV and atom at the Fermi level the sums are unsure, since the k-meshes may miss or misjudge such small pockets of carriers. The valence and conduction bands overlap by next to nothing, if at all, so the number of carriers depends strongly on the temperature.", "These figures aren't quite converged: between the two densest k-meshes that were used, the lowest, the middle and the highest plasma frequency differ by 0.00, 0.01 and 0.01 eV, and their root mean square by 3%.", "A plasma frequency under 0.2 eV may be mostly the k-mesh's noise.", "A check of the slopes at some points suggests that the interpolation makes the plasma frequency about 3% too low.", "The remaining notes are on the crystal's structure and ground state.", "The ground state's bands, in r²SCAN+rVV10, touch or overlap only slightly, and that functional can close a real gap."]}, "run_times": {"this_property": ["r²SCAN+rVV10 single point with band energies, 17 runs (12 atoms, 72 k-points): from 11 s (bands at 185 k-points) to 2.1 min (bands at 1,744 k-points) on 16 vCPUs (Intel Xeon), summing to 17 min.", "BoltzTraP2, band interpolation and Boltzmann transport, 4 runs (12 atoms, 3 bands): from 3 s (77 irreducible k-points) to 18 s (1,397 irreducible k-points) on 4 vCPUs (AMD EPYC), summing to 28 s.", "BoltzTraP2, band interpolation and Boltzmann transport, 2 runs (12 atoms, 3 bands): 31 s (3,730 irreducible k-points) and 5.0 min (10,463 irreducible k-points) on 32 vCPUs (Intel Xeon).", "Together these used 7.5 vCPU-hours."]}}